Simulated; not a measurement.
{"formula": "CuAlGeS4", "space_group": "I-4", "property": "band gap under pressure", "method": {"name": "r²SCAN, from cells of slightly less and more volume with the shape and atoms relaxed, at 0 K", "program": "dft", "known_error": "In our tests of r²SCAN on nine mostly stiff crystals without moments, the gap's dE/d ln V was on average 1.0 eV from the measured one and its dE/dP 7 meV per GPa, though a soft crystal's error per GPa can be many times that."}, "notes": ["The remaining notes are on the crystal's structure and ground state.", "r²SCAN puts Cu's and Ag's filled d levels too high, so such a compound's gap is typically 0.6 to 1.1 eV too narrow, and can close."], "caution": "Some of these results are doubtful; see the notes after them.", "structure": {"cell": {"a": 5.338, "c": 10.031}, "sites": [["Cu", "2a", 0, 0, 0], ["Al", "2b", 0, 0, 0.5], ["Ge", "2c", 0, 0.5, 0.25], ["S", "8g", 0.2452, 0.2498, 0.3719]], "relaxed_in": "r²SCAN", "starting_structure": "a calculated one, made by putting other elements into a structure from the Materials Project or the Crystallography Open Database and relaxing it with the learned potential PET-OMat"}, "values": {"gap_slope_with_pressure_meV_per_GPa": 8.6, "gap_slope_with_log_volume_eV": -0.43, "least_direct_gap_slope_with_log_volume_eV": -0.77, "hydrostatic_bulk_modulus_GPa": 50.4}, "ground_state": {"method": "r²SCAN", "program": "dft", "energy_above_hull_meV_per_atom": 0, "band_gap_eV": 2.06, "magnetic_order": "none"}, "notes_on_the_results": {"notes": ["With 2% less and more volume (steps of 0.02 in ln V), and the shape and atoms relaxed, the pressure changes by +1.05 and −0.97 GPa, which is a bulk modulus of 50.4 GPa. Each 1% of volume changes a by 0.43% and c by 0.13%.", "The r²SCAN gap changes by +8 meV when squeezed and by −9 meV when stretched, so dE/d ln V is −0.43 eV and dE/dP is 8.6 meV per GPa.", "The least direct gap changes by +15 meV when squeezed and by −16 meV when stretched, so its dE/d ln V is −0.77 eV and its dE/dP is 15.3 meV per GPa.", "A slope of under 1 eV in the volume is within the method's error, so even its sign is unsure."]}, "run_times": {"this_property": ["r²SCAN relaxation in a fixed cell, 5 runs (7 atoms, 245 k-points): from 16 s (2 steps) to 34 s (4 steps) on 4 vCPUs (AMD EPYC), summing to 1.8 min.", "r²SCAN single point with band energies, 3 runs (7 atoms, 75 k-points, bands at 25 k-points): 8 s each on 4 vCPUs (AMD EPYC), summing to 24 s.", "Together these used 8.7 vCPU-minutes."]}}